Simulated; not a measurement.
{"formula": "EuPd3B", "space_group": "Pm-3m", "property": "orbital make-up of the electronic states", "method": {"name": "r²SCAN, with Löwdin's projections of the states", "program": "our DFT code", "known_error": "In our tests on 61 crystals, our DFT code and VASP agreed within 0.05 eV on a centre and 1 point on a share nine times in ten, but another choice of orbitals often changes a share by 10 to 60% of itself, and typically moves a centre by 0.1 eV, or by 0.3 for an early metal's d and 0.7 for a metal's p."}, "notes": ["Our DFT code projects the states on free atoms' orbitals, made orthogonal by Löwdin's method, and our own script averages over energy, so counts and shares are approximate.", "A shell's centre is the mean energy of the middle 80% of its filled states, over all its element's atoms, and its marks are the means around their 10% and 90% points. Its count includes its share of the bonds, so a formally empty shell has one too.", "Energies are from the Fermi level, and states are counted down to −12 eV, or −17 for Eu 5d and B 2p. A shell may have gaps between its marks, so its centre is a mean and needn't be a level. Weight in a distant band can pull a mark far out, and the centre too.", "Densities of states are of both spins, and are converged to about 5%, except beside narrow peaks and in dips. Those at the Fermi level are averaged over about 0.1 eV, so beside a steep edge they take in its tail.", "The rest of the states lies in shells that aren't named, such as most elements' outer s, or in no orbital, as between the atoms. Most metals' empty p shells aren't projected on, so their neighbours' counts and shares take in part of that weight.", "The d shell of Eu is wide enough to take in part of the neighbours' states, so its weight in the filled states and at the Fermi level can be too high.", "These states are calculated without spin–orbit coupling, which would split Eu 4f.", "The remaining notes are on the crystal's structure and ground state.", "A real form can lie above another if it is made at high pressure or temperature. DFT can also misrank two forms, as r²SCAN puts rutile above anatase, and hcp Co above bcc.", "r²SCAN puts Eu's filled 4f levels too high, which narrows the gap of a compound of divalent Eu or closes it, and its volume can be 5% too small. It also binds trivalent Eu too weakly, by about 0.6 eV for each Eu atom beyond its usual error, in our test against measurement.", "r²SCAN can choose the wrong magnetic order in a metal."], "values": {"filled_shells": {"Eu 5d": {"electrons_per_atom": 1.5, "centre_eV": -3.56, "lower_mark_eV": -6.3, "upper_mark_eV": -1.1}, "Eu 4f": {"electrons_per_atom": 6.8, "centre_eV": -0.33, "lower_mark_eV": -0.5, "upper_mark_eV": -0.2}, "Pd 4d": {"electrons_per_atom": 9.2, "centre_eV": -3.59, "lower_mark_eV": -5.4, "upper_mark_eV": -2.2}, "B 2p": {"electrons_per_atom": 2.5, "centre_eV": -4.18, "lower_mark_eV": -6.3, "upper_mark_eV": -0.4}}, "states_at_the_fermi_level_per_eV_per_atom": 1.06, "mean_states_per_eV_per_atom_in_ranges_from_the_fermi_level": {"−1.5 to 0 eV": 1.12, "−0.3 to 0 eV": 2.26, "0 to 0.3 eV": 0.8, "0 to 1.5 eV": 0.45}, "shares_at_the_fermi_level_percent": {"Eu 4f": 31, "Pd 4d": 26, "B 2p": 20, "Eu 5d": 6, "the rest": 18}, "states_at_the_fermi_level_per_eV_per_atom_of_its_element": {"Eu 5d": 0.34, "Eu 4f": 1.63, "Pd 4d": 0.46, "B 2p": 1.04}}, "structure": {"cell": {"a": 4.337}, "sites": [["Eu", "1a", 0, 0, 0], ["Pd", "3c", 0, 0.5, 0.5], ["B", "1b", 0.5, 0.5, 0.5]], "relaxed_in": "r²SCAN", "starting_structure": "a calculated one from the Materials Project"}, "ground_state": {"method": "r²SCAN", "program": "our DFT code", "energy_above_hull_meV_per_atom": 134, "magnetic_order": "antiferromagnetic"}, "notes_on_the_results": {"notes": ["Within 1.5 eV of the Fermi level the density of states, per eV and atom and averaged over about 0.1 eV, is highest (4.58) at −0.35 eV. It stays above half of that from −0.47 to −0.18 eV. Within 1.5 eV of the Fermi level it is lowest (0.084) at −1.10 eV.", "The remaining notes are on the crystal's structure and ground state.", "Another structure of this formula, one from OQMD in space group P4mm, lies 74 meV per atom below the crystal."]}, "run_times": {"this_property": ["Our DFT code, r²SCAN single point with density of states (10 atoms, 288 k-points, 1,815-point k-mesh for the density of states, spin-polarised): 48 s on 16 vCPUs (AMD EPYC)."]}}